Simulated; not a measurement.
{"formula": "SrZn(CN2)2", "space_group": "Cmcm", "property": "large polarons", "method": {"name": "r²SCAN, by Fröhlich's model and Feynman's solution of it, from the band masses, the Born charges and the vibrations at Γ", "program": "dft", "known_error": "In our tests on six simple semiconductors and halides, the electrons' coupling lay within 20% of the value that follows from measurements in five (listed by Devreese, arXiv:cond-mat/0004497) and was half of it in CuCl (whose measured phonon we took from memory), and holes, edges of d or f bands and compounds of Pb, Bi or Po weren't tested."}, "notes": ["The remaining notes are on the crystal's structure and ground state.", "The gap in r²SCAN is typically 20 to 30% too narrow, by our tests."], "caution": "Some of these results are doubtful; see the notes after them.", "values": {"electron_frohlich_coupling": null, "electron_polaron_binding_meV": null, "electron_polaron_mass_m_e": null, "hole_frohlich_coupling": null, "hole_polaron_binding_meV": null, "hole_polaron_mass_m_e": null, "mean_longitudinal_polar_phonon_meV": null}, "structure": {"cell": {"a": 3.601, "b": 19.968, "c": 6.367}, "sites": [["Sr", "4c", 0, 0.3783, 0.25], ["Zn", "4c", 0, 0.1199, 0.25], ["C", "4a", 0, 0, 0], ["C", "4c", 0, 0.7289, 0.25], ["N", "4c", 0, 0.6659, 0.25], ["N", "4c", 0, 0.7889, 0.25], ["N", "8f", 0, 0.0613, 0.506]], "relaxed_in": "r²SCAN", "starting_structure": "a calculated one from the Open Quantum Materials Database"}, "ground_state": {"method": "r²SCAN", "program": "dft", "energy_above_hull_meV_per_atom": 0, "magnetic_order": "none"}, "notes_on_the_results": {"notes": ["A vibration at Γ is imaginary, at 43i cm⁻¹, so the crystal would distort. That vibration's kinetic energy is 50% N, 31% Sr and 17% C. The model can't be solved with that vibration. ε∞, which doesn't depend on the vibrations, is 3.38."]}, "run_times": {"this_property": ["r²SCAN DFPT Γ-point phonons, permittivity and Born charges with their ground state (16 atoms, 40 k-points, further k-points of its own for the field's response): 46 s on 16 vCPUs (Intel Xeon).", "r²SCAN single point with band energies, 2 runs (16 atoms, 40 k-points, bands at 56 k-points): 16 s each on 4 vCPUs (Intel Xeon).", "Together these used 14 vCPU-minutes."]}}